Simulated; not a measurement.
{"material": "amorphous Ge₂₈As₂₇Te₂₆S₁₉", "family": "infrared chalcogenide glasses", "design": {"base": "Ge", "second": "As", "second_percent": 27, "third": "S", "third_percent": 19, "fourth": "Te", "fourth_percent": 26}, "nominal_atomic_percent": {"As": 27.0, "Ge": 28.0, "S": 19.0, "Te": 26.0}, "method": "One cell of this glass, which learned potentials quenched from the melt and DFT then relaxed. One cell's values scatter about the glass's. The melts were cooled under a load, which was chosen to bring six trial glasses near their measured densities. So fast a quench leaves more disorder than a real glass has, and the composition may really crystallise or unmix. VASP then calculated the cells in r²SCAN+rVV10 at one k-point, without spin. A cell counts as relaxed if no force is over 0.15 eV/Å. A learned potential proposes how the ions follow a strain or a field, and directions in which it slides are pinned. That can leave one cell's modulus a fifth too high. The moduli are Voigt's averages, an upper bound. Neighbours are counted within 0.4 Å of the sum of their covalent radii but not across four-membered rings, and their means are over the atoms. The mean bond length averages each kind of bond's median. The formation energy is from the elements' crystals and molecules, whose runs had their own cutoff and k-meshes, with no correction. The electrons' responses are plain r²SCAN's. The spectrum is of independent electrons on a finer mesh, with the empty bands raised by HSE06's shift. Tauc's line is fitted where α is 100,000 to 400,000 per cm. The index is at 1550 nm, from that spectrum alone. The index leaves out the defects' absorption, below the Tauc gap or under 0.25 eV in r²SCAN. A nearly gapless cell's index can be a fifth from the others'.", "check_against_measurements": {"summary": "Against measurements on chalcogenide films and glasses, this method's mean error, and its root-mean-square error in a change, were: density 3% low and 4% (32 cases, and 1 with no value); Young's modulus 14% low and 20% (32 cases); index 7% high and 11% (18 cases); dielectric constant κ 4% high and 24% (8 cases, and 2 with no value); Tauc gap 22% low and 29% (27 cases). Over amorphous materials of all sorts, they were 1% high and 2% for 50 bond lengths, and 1% high and 13% for 53 coordination numbers. Between like materials the Tauc gap did no better than predicting no change. There were too few cases to judge dielectric constant κ. No formation energy or thermal conductivity was compared.", "properties": {"density": {"bar": "met", "least_change_taken_as_resolved": "10%"}, "Young's modulus": {"bar": "missed, with an error in a change of 20%, against a bar of 13% and 44% for predicting no change", "least_change_taken_as_resolved": "22%"}, "refractive index": {"bar": "missed, with an error in a change of 11%, against a bar of 3.5% and 22% for predicting no change", "least_change_taken_as_resolved": "13%"}, "mean bond length": {"bar": "missed, with an error in a change of 2.7% among films, against a bar of 2% and 22% for predicting no change", "least_change_taken_as_resolved": "4%"}, "mean coordination number": {"bar": "missed, with an error in a change of 13% (15% among films), against a bar of 10% and 69% for predicting no change", "least_change_taken_as_resolved": "17%"}}, "failed": {"Tauc gap, between like materials": "an error in a change of 29%, against a bar of 9% and 24% for predicting no change"}}, "atoms_in_the_cell": {"As": 28, "Ge": 29, "S": 20, "Te": 27}, "density_g_per_cm3": 4.586, "youngs_modulus_gpa": 26.154, "mean_coordination": 2.769, "mean_bond_length_angstrom": 2.479, "formation_energy_ev_per_atom": -0.027, "bulk_modulus_gpa": 20.629, "shear_modulus_gpa": 10.147, "failures": [], "structure_from_the_learned_potential": {"cubic_cell_side_angstrom": 14.357, "positions_angstrom": {"As": [[2.707, 13.417, 0.016], [9.646, 3.221, 2.51], [9.816, 8.925, 6.748], [12.47, 9.542, 0.59], [13.453, 13.715, 7.579], [11.534, 3.564, 0.787], [8.813, 7.691, 9.162], [4.385, 12.219, 2.521], [7.97, 6.316, 4.898], [12.975, 1.607, 6.714], [11.711, 2.689, 8.587], [0.94, 12.032, 13.254], [11.011, 8.785, 11.715], [10.738, 0.224, 2.576], [2.469, 5.231, 3.656], [7.854, 12.441, 8.763], [6.483, 13.031, 12.376], [7.653, 9.757, 5.9], [5.506, 6.162, 4.763], [7.721, 8.529, 3.785], [2.544, 11.016, 11.62], [2.589, 12.706, 9.776], [7.39, 11.213, 10.861], [9.067, 5.26, 8.433], [13.937, 8.52, 3.603], [10.09, 8.752, 3.06], [11.482, 5.075, 7.827], [11.899, 7.48, 13.628]], "Ge": [[6.734, 12.99, 2.469], [6.585, 5.625, 0.088], [0.849, 1.822, 14.137], [9.712, 11.158, 2.757], [8.197, 5.167, 2.756], [0.665, 3.981, 2.542], [11.801, 13.324, 9.365], [2.758, 1.264, 5.876], [3.903, 6.651, 11.341], [9.815, 11.147, 7.904], [9.509, 14.18, 9.394], [0.961, 4.605, 12.132], [5.108, 6.409, 7.185], [12.622, 1.691, 1.996], [5.417, 3.721, 5.35], [0.516, 14.109, 9.604], [3.182, 12.527, 6.019], [1.387, 5.792, 5.772], [4.667, 2.138, 13.104], [0.924, 2.285, 7.289], [13.907, 7.404, 12.337], [13.557, 10.752, 6.547], [8.271, 2.134, 0.759], [8.749, 11.766, 4.914], [13.587, 6.899, 5.438], [6.369, 7.556, 9.07], [4.314, 12.077, 13.045], [8.059, 2.663, 10.065], [1.015, 7.381, 9.288]], "S": [[9.618, 4.388, 10.402], [1.824, 13.849, 4.798], [11.515, 11.094, 9.344], [13.909, 3.024, 12.827], [6.109, 4.657, 2.051], [11.193, 9.446, 4.948], [0.552, 10.188, 4.757], [13.913, 0.32, 0.744], [3.685, 2.581, 4.312], [9.213, 0.961, 11.269], [1.251, 6.426, 13.424], [1.107, 4.496, 7.58], [14.041, 2.317, 3.646], [7.41, 13.491, 4.534], [10.318, 12.625, 6.262], [8.152, 11.743, 1.249], [2.121, 3.15, 1.003], [1.399, 1.801, 9.423], [6.05, 6.043, 10.685], [2.246, 0.676, 12.818]], "Te": [[5.284, 0.536, 10.978], [7.324, 3.506, 13.027], [3.309, 3.967, 11.253], [4.994, 3.907, 7.917], [4.434, 6.874, 13.941], [11.074, 10.933, 13.243], [13.084, 13.958, 11.476], [6.068, 0.953, 1.456], [10.097, 0.465, 14.343], [2.843, 7.71, 6.805], [8.615, 7.717, 11.781], [11.63, 5.211, 5.196], [4.562, 10.341, 0.674], [5.355, 9.91, 9.677], [13.243, 8.156, 7.686], [8.768, 6.869, 0.705], [14.326, 9.458, 10.846], [9.443, 1.737, 7.61], [4.602, 0.018, 7.189], [4.4, 10.703, 4.632], [0.819, 9.905, 0.396], [13.513, 5.533, 10.491], [1.854, 11.053, 7.83], [13.055, 5.504, 1.715], [7.647, 2.695, 4.822], [12.016, 12.295, 2.417], [1.906, 7.595, 2.684]]}}, "structure_relaxed_by_dft": {"cubic_cell_side_angstrom": 14.425, "positions_angstrom": {"As": [[2.718, 13.471, 14.406], [9.731, 3.189, 2.581], [9.86, 8.968, 6.773], [12.503, 9.682, 0.623], [13.49, 13.817, 7.601], [11.581, 3.55, 0.811], [8.908, 7.715, 9.21], [4.363, 12.262, 2.501], [7.984, 6.336, 4.943], [13.014, 1.658, 6.743], [11.751, 2.703, 8.644], [0.947, 12.076, 13.278], [11.111, 8.888, 11.764], [10.798, 0.207, 2.636], [2.496, 5.245, 3.672], [7.869, 12.497, 8.804], [6.515, 13.117, 12.408], [7.692, 9.801, 5.93], [5.515, 6.196, 4.833], [7.708, 8.55, 3.799], [2.528, 11.019, 11.638], [2.597, 12.758, 9.815], [7.429, 11.298, 10.921], [9.166, 5.264, 8.511], [13.983, 8.505, 3.612], [10.077, 8.781, 3.046], [11.579, 5.089, 7.881], [11.98, 7.6, 13.697]], "Ge": [[6.719, 13.014, 2.448], [6.662, 5.606, 0.073], [0.836, 1.843, 14.177], [9.708, 11.194, 2.731], [8.224, 5.103, 2.823], [0.688, 3.984, 2.573], [11.824, 13.437, 9.396], [2.719, 1.274, 5.915], [3.981, 6.662, 11.36], [9.854, 11.196, 7.937], [9.509, 14.264, 9.427], [1.004, 4.686, 12.228], [5.164, 6.459, 7.273], [12.704, 1.671, 2.035], [5.398, 3.747, 5.421], [0.512, 14.176, 9.62], [3.162, 12.565, 6.025], [1.446, 5.82, 5.805], [4.668, 2.144, 13.13], [0.911, 2.329, 7.325], [14.027, 7.556, 12.439], [13.605, 10.796, 6.518], [8.302, 2.113, 0.824], [8.772, 11.796, 4.905], [13.695, 6.905, 5.487], [6.453, 7.593, 9.136], [4.326, 12.122, 13.069], [8.107, 2.744, 10.161], [1.039, 7.5, 9.339]], "S": [[9.732, 4.416, 10.493], [1.833, 13.922, 4.804], [11.558, 11.187, 9.384], [13.977, 3.123, 12.899], [6.171, 4.593, 2.031], [11.197, 9.453, 4.935], [0.486, 10.247, 4.701], [13.947, 0.332, 0.69], [3.677, 2.609, 4.373], [9.257, 0.967, 11.314], [1.277, 6.515, 13.523], [1.249, 4.535, 7.642], [14.158, 2.281, 3.669], [7.408, 13.514, 4.514], [10.33, 12.666, 6.283], [8.175, 11.814, 1.215], [2.116, 3.157, 0.997], [1.398, 1.807, 9.453], [6.132, 6.041, 10.727], [2.233, 0.689, 12.845]], "Te": [[5.275, 0.527, 11.0], [7.354, 3.455, 13.091], [3.313, 3.976, 11.26], [5.096, 3.945, 8.007], [4.508, 6.861, 13.993], [11.139, 11.044, 13.297], [13.141, 14.057, 11.503], [6.065, 0.911, 1.422], [10.164, 0.449, 0.056], [2.889, 7.761, 6.87], [8.717, 7.797, 11.817], [11.726, 5.194, 5.259], [4.548, 10.379, 0.661], [5.409, 9.943, 9.756], [13.34, 8.215, 7.718], [8.873, 6.767, 0.774], [14.373, 9.615, 10.874], [9.479, 1.748, 7.611], [4.55, 14.41, 7.249], [4.416, 10.758, 4.615], [0.787, 10.001, 0.404], [13.632, 5.656, 10.591], [1.822, 11.117, 7.864], [13.133, 5.482, 1.781], [7.597, 2.701, 4.811], [12.054, 12.316, 2.465], [1.886, 7.596, 2.697]]}}, "run_times": ["melt and quench on a learned NEP in LAMMPS, and an anneal on PET-MAD-S 1.6, 6 runs (96 to 104 atoms): 1,545 to 1,751 s each on 4 vCPUs (AMD EPYC).", "r²SCAN+rVV10 relaxation in VASP, 6 runs (96 to 104 atoms): 631 to 1,416 s each on 16 vCPUs (AMD EPYC).", "r²SCAN response to a field in VASP, 4 runs (96 to 104 atoms): 2,117 to 4,062 s each on 16 vCPUs (AMD EPYC).", "r²SCAN+rVV10 force constants in VASP, 3 runs (96 to 104 atoms): 478 to 1,087 s each on 16 vCPUs (AMD EPYC, Intel Xeon).", "r²SCAN+rVV10 elastic constants in VASP, 6 runs (96 to 104 atoms): 954 to 1,570 s each on 16 vCPUs (AMD EPYC, Intel Xeon).", "HSE06 levels in VASP, 4 runs (96 to 104 atoms): 180 to 207 s each on 16 vCPUs (AMD EPYC).", "r²SCAN optical spectrum in VASP, 4 runs (96 to 104 atoms): 311 to 673 s each on 16 vCPUs (AMD EPYC, Intel Xeon)."]}